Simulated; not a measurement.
{"film": "amorphous InGaZnO₄ of low density (4.75 g/cm³)", "defect": "one added H", "method": "Plane-wave PAW DFT in VASP 6.6.1, with the potentials In_d, Ga_d_GW, Zn, O and H, at 450 eV, in a periodic amorphous cell of about 72 metal atoms, made self-consistent at the one k-point (¼, ¼, ¼). Each run begins with a rough one in PBEsol, which in a charged cell gives a BRMIX warning, as it starts from neutral atoms. Every run is a single point at a structure that r²SCAN relaxed in our DFT code, in a cell that a learned potential had quenched. A defect's structure is a minimum from a search about one site. It needn't be the lowest there, nor its charge the stable one. The cell has one defect for about 100 O, and a uniform background cancels any charge. Its O are matched to the perfect film's by the least movement, which also names any vacant site, and a distance from the defect is from the nearest of that site and its H. r²SCAN and LAK are meta-GGAs, and HSE06 is a screened hybrid. A quadrupole coupling, as NMR sees it, is C_Q = eQV_zz/h, where V_zz is the largest principal value in size of the electric field gradient at the nucleus, with the atoms at rest and no spin. η is that tensor's asymmetry, from 0 to 1, and near 1 the sign of C_Q means little. Q is 2.85783 for ²H, −25.58 for ¹⁷O, 772 for ¹¹⁵In, 107 for ⁷¹Ga and 122 for ⁶⁷Zn, in mb (Pyykkö, Mol. Phys. 116, 1328, 2018), the last good to 8%. The cores are frozen, so their polarisation is left out. The atoms described are any H, any hydroxyl's O, the nearest metal to any H on metal and, where electrons are trapped, the nearby metal or pair of metals whose spheres gain most s electrons in r²SCAN. Beside an H, those must also match the metals that hold the electrons in our DFT code. If that leaves no O or no metal, the most changed one is added, which is that within 4 Å whose 1s level the defect moves most, up or down. In, Ga and Zn count as bonded to O within 2.65, 2.35 and 2.5 Å, and to H within 2.45, 2.2 and 2.25, and H to O within 1.3.", "film's_making": "The film is modelled by 8 cubic, periodic and stoichiometric cells of 168 atoms, with no surface and no hydrogen of their own. A learned potential cooled each from a melt, at 10 K/ps from 1,900 to 700 K, in a swollen box that it then released, which left it less dense, with wider voids. r²SCAN relaxed the cells to zero pressure, though a cube keeps a shear stress of about 1 GPa, and aged them: it put a vacancy (neutral, and +2) or a proton at each O, or a hydride beside each metal atom, relaxed, undid that and relaxed again, and kept any form that was over 0.04 eV lower with no O–O or metal–metal bond. A wider search can still find lower ones. A sputtered or ALD film isn't made so, and its structure may differ.", "known_errors": "Against PySCF's r²SCAN with all electrons in 11 small molecules, the gradients at In, Ga and Zn were on average 10 to 12% too small with the usual potentials, and 2 to 4% with semicore ones, which free the next s and p shells. With either they were about 4% too small at O, and 3% too large at H. In four cells of amorphous InGaZnO₄, semicore potentials raised In's by 10%, Ga's by 9% and Zn's by 4%. No value here is corrected for that. In five defects' cells with the usual potentials, a cutoff of 600 eV or four k-points moved an element's in r²SCAN by under 1% on average. No larger cell was tried, and no second code has repeated a film.", "lab_check": "Against seven measured couplings of Zn, Ga and O in crystalline oxides and hydroxides, r²SCAN's median miss was 20%, which misses our bar of 15%, LAK's 20% and HSE06's 18%. r²SCAN's were 20 to 26% too small at three Ga, 43% at the one Zn, and up to 17% too large at three O. With semicore potentials, which we tried afterwards, its median miss was 18%. We found none at In or H, or in a film.", "series": "Quadrupole couplings: added H atoms in amorphous InGaZnO₄ of low density (4.75 g/cm³)", "cell": {"name": "cell 8, site 99", "atoms_with_no_defect": "In24 Ga24 Zn24 O96", "side_Å": 13.98, "film's_density_g/cm³": 4.75}, "charge": "−1", "hydrogen_is": "H on metal", "atoms_within_4_Å_of_the_defect_or_described_below,_by_their_numbers_in_this_cell,_xyz_in_Å": "H 168: 0.00 0.00 0.00; Ga 31: -0.60 -0.29 1.42; Ga 42: 0.24 -0.54 -1.92; O 78: 0.60 1.33 -1.71; O 161: -0.80 -2.00 -1.27; O 130: 0.81 -0.95 2.40; O 84: 2.63 0.58 0.30; Ga 38: 2.33 -0.92 1.28; O 101: -2.25 -1.10 1.42; O 144: -1.33 1.21 2.26; O 99: 2.02 -0.97 -2.29; Zn 61: 0.38 -3.31 -0.33; O 128: 2.04 -2.59 0.58; In 16: 2.82 0.89 -1.77; Zn 54: 2.63 2.07 1.50; O 167: -0.63 -0.77 -3.59; In 11: -2.68 -2.71 0.21; O 124: 1.54 1.66 3.14", "about_this_form": ["This form came from a search for H on metal, which usually isn't the lowest at this charge: in r²SCAN a hydroxyl beside a metal–metal bond is often lower."], "nuclei": [{"nucleus": "²H of atom 168", "is": "an H on metal", "neighbours_(and_how_many_O_each_metal_has)": "Ga at 1.56 Å (3 O), Ga at 2.00 Å (4 O); nearest O at 2.25 and 2.50 Å", "C_Q_MHz": {"r²SCAN": 0.092, "LAK": 0.096, "HSE06": 0.093}, "η": {"r²SCAN": 0.03, "LAK": 0.03, "HSE06": 0.03}}, {"nucleus": "¹⁷O of atom 161", "is": "the most changed O within 4 Å", "neighbours_(and_how_many_O_each_metal_has)": "Ga at 1.90 Å (4 O), Zn at 2.00 Å (4 O), In at 2.21 Å (5 O), In at 2.51 Å (5 O)", "from_the_defect_Å": 2.5, "in_the_perfect_film": "Ga at 1.84 Å (4 O), Ga at 1.90 Å (4 O), Zn at 2.07 Å (4 O)", "moved_from_there_Å": 1.27, "in_the_perfect_film_in_r²SCAN": {"C_Q_MHz": 4.89, "η": 0.63}, "C_Q_MHz": {"r²SCAN": 3.28, "LAK": 3.1, "HSE06": 3.38}, "η": {"r²SCAN": 0.7, "LAK": 0.7, "HSE06": 0.71}}, {"nucleus": "⁷¹Ga of atom 31", "is": "the nearest metal to an H on metal", "neighbours": "O at 1.84, 1.84 and 1.87 Å; H at 1.56 Å; nearest metal In at 2.99 Å", "from_the_defect_Å": 1.56, "in_the_perfect_film": "O at 1.81, 1.83, 1.89 and 1.90 Å; nearest metal In at 3.02 Å", "moved_from_there_Å": 0.29, "in_the_perfect_film_in_r²SCAN": {"C_Q_MHz": 26.3, "η": 0.76}, "C_Q_MHz": {"r²SCAN": 19.9, "LAK": 19.7, "HSE06": 20.4}, "η": {"r²SCAN": 0.55, "LAK": 0.56, "HSE06": 0.55}}], "other_atoms_within_4_Å": {"columns": "the atom (and its neighbours), its distance from the defect in Å, C_Q in MHz in the perfect film in r²SCAN, the same here in r²SCAN, LAK and HSE06, and η here in r²SCAN", "rows": ["Ga 42 (4 O and 1 H, was 4 O) 2.00 -9.0 -16.5 -16.6 -17.3 0.31", "O 78 (InGa2) 2.25 -4.92 -5.37 -5.11 -5.48 0.66", "O 130 (Ga2Zn) 2.70 4.94 4.46 4.23 4.59 0.51", "O 84 (InGaZn) 2.71 5.86 6.11 5.77 6.26 0.45", "Ga 38 (4 O) 2.81 -19.7 -18.9 -19.0 -19.7 0.79", "O 101 (In2Ga) 2.88 4.32 4.73 4.16 5.01 0.18", "O 144 (InGa2) 2.89 4.89 4.81 4.42 5.01 0.31", "O 99 (In2Ga) 3.21 5.02 5.08 4.72 5.33 0.53", "Zn 61 (4 O) 3.35 22.4 -18.7 -18.8 -19.3 0.28", "O 128 (Ga2Zn) 3.35 4.97 5.74 5.38 5.91 0.55", "In 16 (5 O) 3.44 278 263 260 276 0.43", "Zn 54 (4 O) 3.67 32.9 31.5 31.9 31.8 0.64", "O 167 (In2GaZn) 3.72 -2.64 -1.24 -1.22 1.28 0.82", "In 11 (5 O, was 4 O) 3.82 314 259 254 272 0.36", "O 124 (GaZn2) 3.87 5.06 5.29 5.06 5.39 0.10"]}, "run_times": ["r²SCAN ground state, with core levels and field gradients, in VASP, 2 runs (168 to 169 atoms): 868 to 1,304 s each on 16 vCPUs (AMD EPYC, Intel Xeon).", "LAK ground state, with core levels and field gradients, in VASP (169 atoms): 864 s on 16 vCPUs (Intel Xeon).", "HSE06 ground state, with core levels and field gradients, in VASP (169 atoms): 3,320 s on 16 vCPUs (Intel Xeon)."]}